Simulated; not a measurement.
{"formula": "Ca2Rh2Zn3Ga", "space_group": "Cm", "property": "relaxed structure and formation energy", "method": {"name": "r²SCAN", "program": "dft", "known_error": "On alloys and other crystals with few anions or none in our tests, it missed measured formation enthalpies by 0.05 eV per atom and volumes by 1.5% on average. Its competing phases and elements may have used any of our builds. Put on one zero, their energies agreed within 0.13 meV per atom in nine of ten, but about one magnetic run in fifty ended in another state."}, "notes": ["A learned potential took the relaxation's first steps, and DFT finished it. No distortion of lower symmetry was looked for, except any that an order of spins or orbitals brings, so the crystal may be unstable against one.", "The hull is built from a list of measured and predicted phases of these elements, in the same method. Most of those were relaxed by a learned potential and then loosely by DFT, which in a few left the potential's cell as it was.", "In our tests the cohesive energies of 22 transition metals missed by 0.4 eV per atom on average, and a compound carries its elements' errors in proportion.", "The states at the Fermi level are averaged over about 0.1 eV.", "A label such as Ca1 counts that element's sites, in the structure's order.", "The formation energy is relative to fcc Ca, fcc Rh, hcp Zn and α-Ga.", "Our list of phases has no other structure of this formula, so none was compared."], "values": {"formation_energy_eV_per_atom": -0.515, "energy_above_hull_meV_per_atom": 47, "cohesive_energy_eV_per_atom": 3.3, "band_gap_eV": 0.0, "states_at_fermi_level_per_eV_per_atom": 0.34, "unenhanced_sommerfeld_coefficient_mJ_per_K2_per_mol_of_atoms": 0.8, "density_g_per_cm3": 6.13, "volume_Å3_per_atom": 18.7, "magnetic_order": "none", "dimensions_of_bonding": 3, "is_polar": true, "nearest_neighbours_Å": {"Rh–Ga": 2.47, "Rh–Zn": 2.51, "Ca–Rh": 3.0}, "neighbours": {"Ca1": "4 Rh (1 at 3.00, 2 at 3.10 and 1 at 3.49 Å), 7 Zn at 3.04 to 3.50 Å, 3 Ga (2 at 3.21 and 1 at 3.42 Å) and 2 Ca at 3.60 and 3.73 Å", "Ca2": "4 Rh (1 at 3.03, 2 at 3.08 and 1 at 3.49 Å), 8 Zn at 3.06 to 3.49 Å, 2 Ga at 3.06 Å and 2 Ca at 3.60 and 3.73 Å", "Rh1": "2 Ga at 2.47 Å, 4 Zn (1 at 2.56, 1 at 2.59 and 2 at 2.68 Å) and 4 Ca (1 at 3.00, 2 at 3.10 and 1 at 3.49 Å)", "Rh2": "1 Ga at 2.49 Å, 5 Zn (2 at 2.51, 1 at 2.55 and 2 at 2.66 Å) and 4 Ca (1 at 3.03, 2 at 3.08 and 1 at 3.49 Å)", "Zn1": "3 Rh (1 at 2.59 and 2 at 2.66 Å), 3 Zn (1 at 2.59 and 2 at 2.68 Å) and 5 Ca (1 at 3.06, 2 at 3.24 and 2 at 3.48 Å)", "Zn2": "3 Rh (2 at 2.51 and 1 at 2.56 Å), 1 Zn at 2.59 Å, 1 Ga at 2.77 Å and 5 Ca (2 at 3.04, 2 at 3.16 and 1 at 3.49 Å) [2 more Ga at 3.48 Å]", "Zn3": "3 Rh (1 at 2.55 and 2 at 2.68 Å), 1 Ga at 2.62 Å, 2 Zn at 2.68 Å and 5 Ca (1 at 3.08, 2 at 3.21 and 2 at 3.50 Å)", "Ga": "3 Rh (2 at 2.47 and 1 at 2.49 Å), 2 Zn at 2.62 and 2.77 Å and 5 Ca (2 at 3.06, 2 at 3.21 and 1 at 3.42 Å)"}, "shortest_distances_of_other_pairs_Å": {"Rh–Rh": 3.62}, "lowest_mixture_of_other_formulas": [{"formula": "CaRh2Zn3", "space_group": "P6/mmm", "share_of_atoms": 0.5, "formation_energy_eV_per_atom": -0.538, "structure_is_by_analogy": true}, {"formula": "CaRhGa", "space_group": "P4/nmm", "share_of_atoms": 0.25, "formation_energy_eV_per_atom": -0.764, "structure_is_from": "Alexandria"}, {"formula": "Ca2Zn3Ga", "space_group": "Cm", "share_of_atoms": 0.25, "formation_energy_eV_per_atom": -0.406, "structure_is_from": "the Materials Project"}], "energy_above_that_mixture_meV_per_atom": 47}, "structure": {"cell": {"a": 10.529, "b": 4.164, "c": 6.83, "beta": 92.5}, "sites": [["Ca", "2a", 0, 0, 0], ["Ca", "2a", 0.1267, 0, 0.4978], ["Rh", "2a", 0.2827, 0, 0.9591], ["Rh", "2a", 0.8417, 0, 0.54], ["Zn", "2a", 0.3855, 0, 0.3108], ["Zn", "2a", 0.4407, 0, 0.6847], ["Zn", "2a", 0.7408, 0, 0.1939], ["Ga", "2a", 0.6933, 0, 0.8144]], "relaxed_in": "r²SCAN", "before_relaxation": {"source": "a calculated one from the Open Quantum Materials Database", "space_group": "Cm", "cell": {"a": 10.368, "b": 4.198, "c": 7.048, "beta": 90.19}, "sites": [["Ca", "2a", 0, 0, 0], ["Ca", "2a", 0.1358, 0, 0.5023], ["Rh", "2a", 0.2807, 0, 0.9942], ["Rh", "2a", 0.851, 0, 0.5028], ["Zn", "2a", 0.4153, 0, 0.3078], ["Zn", "2a", 0.4233, 0, 0.6897], ["Zn", "2a", 0.7174, 0, 0.1953], ["Ga", "2a", 0.7198, 0, 0.8078]]}}, "notes_on_the_results": {"notes": ["No lower state came from starting with parallel or opposed spins."]}, "run_times": {"relaxation_and_ground_state": ["The learned potential PET-MAD, first guess at the structure, which DFT may not use (8 atoms): 14 s on 4 vCPUs (AMD EPYC).", "r²SCAN single point, 8 runs (8 atoms): from 12 s (225 k-points, light settings) to 32 s (225 k-points, spin-polarised, light settings) on 4 vCPUs (AMD EPYC), summing to 2.9 min.", "r²SCAN single point, 5 runs: from 14 s (8 atoms, 600 k-points) to 22 s (16 atoms, 120 k-points, spin-polarised, light settings) on 16 vCPUs (AMD EPYC), summing to 86 s.", "r²SCAN relaxation (8 atoms, 288 k-points, 9 steps): 25 s on 16 vCPUs (AMD EPYC).", "r²SCAN single point with band energies (8 atoms, 288 k-points, bands at 424 k-points): 17 s on 16 vCPUs (AMD EPYC).", "Together these used 47 vCPU-minutes."]}}